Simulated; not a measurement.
{"title": "A matched pair for the selective deposition of HfO₂: HfCp(NMe₂)₃, with no inhibitor, on H-covered Ru and on SiO₂", "precursor": "HfCp(NMe₂)₃ [(cyclopentadienyl)tris(dimethylamido)hafnium]", "series": ["Selective deposition: HfCp(NMe₂)₃ [(cyclopentadienyl)tris(dimethylamido)hafnium], with no inhibitor, on two surfaces. The first is each member in turn, and the second is amorphous SiO₂ with 4.1 OH per nm²", "Selective deposition: each precursor, with no inhibitor, on two surfaces. The first is Ru(0001), with a full layer of H in fcc hollows, and the second is amorphous SiO₂ with 4.1 OH per nm²"], "method": "Plane-wave PAW DFT, on periodic slabs. Learned potentials quenched any glass and proposed the poses and paths, and r²SCAN+rVV10 refined the lowest, so it gives the structures, bond lengths and charges. The other functionals' energies are single points on those structures, with hybrids only where the slab has a gap. A lower pose or path may exist, and only a few sorts of first reaction were searched.", "known_errors": "Such calculations failed our test of whether they predict a measured selectivity. A kinetic rule, which we fixed beforehand, turned their energies into a call of growth on one surface, on the other, or with no selectivity. It was right for 22 of 50 published cases (44%), where always saying “no selectivity” is right for 25. Of the 25 selective cases it got 6 and had 3 backwards, and it called 9 of the other 25 selective. Where all the functionals agreed it was right for 19 of 38. On 24 further cases it got 11, as does that same guess. This tests the slabs, the energies and that rule together, and says nothing of any one energy's accuracy. The simpler comparisons of rates that are given here weren't tested themselves, and neither they nor the methods' agreement should be read as a forecast of whether or where a film grows. Each surface is one small, ideal patch, which is taken to stay as it is. A rate is that of the most reactive site that was found, however scarce, so a face with few such sites can seem as reactive as one with many. Steps, grain boundaries, dirt, later reactions, the precursor's decomposition in the gas and the growth of nuclei are left out, so a ratio of first steps' rates isn't a film's selectivity. This method's transition states missed our check against measurements: r²SCAN+rVV10 put 18 of 19, mostly of small molecules on silicon and metals, lower against the gas than experiments do, and was off by 0.38 eV on average (76% of their mean size, or 3.7 decades in a rate at 250 °C), and rev-vdW-DF2 by 0.30 eV (59%). A second check judged r²SCAN+rVV10's mean errors by pass marks that we fixed beforehand. Its measurements are mostly of small molecules, and its desorptions mostly of weakly bound ones, near 200 K. The 55 free-energy barriers to desorption from metals were 22% off, mostly too high, which passes, but is no better than guessing one value for all (rev-vdW-DF2 was 30% off, mostly too low, and misses). Without Au and Ag r²SCAN+rVV10's error is 32%, which would miss. The 31 on bare oxides and graphite were 18% off, which passes (rev-vdW-DF2 was 29% off, and misses). The 20 prefactors of desorption were 1.5 decades off, mostly too high, which only just passes, but is no better than guessing one value for all. The 16 free-energy barriers to a first reaction on metals were 26% off, mostly too low, which misses (rev-vdW-DF2 was 26% off, mostly too low, and misses). The 14 free-energy barriers to a layer's decomposition on metals were 51% off, mostly too high, which misses, and is no better than guessing one value for all (rev-vdW-DF2 was 50% off, and misses). The worst was four times too high, in a perfect layer that left its fragments no free site, and 3 more layers gave no value. The 10 chances that a precursor reacts at a collision were 4.2 decades off, too high in 8, which misses, and is no better than guessing one value for all (rev-vdW-DF2 was 4.0 decades off, too high in 8, and misses). About half of those references are our estimates from the dose that saturates a face, whereas the calculation is for its best site. The 12 chances that H₂ or CH₄ reacts at a collision with a metal were 1.6 decades off, too high in 12, which passes (rev-vdW-DF2 was 1.0 decades off, too high in 10, and passes). The 43 full layers' densities were 27% off, which misses. On metals the outcome was right for 42 of 43 molecules that react on heating, and 18 of 27 that leave whole, which misses. Another 5 of its slowest cases hadn't ended. No rate was checked for a precursor of Mo, Ru or Hf, on a native oxide, or for any precursor on a layer. The SiO₂ slab isn't in its lowest form. The values here count from the slab as it was prepared, unless they say otherwise.", "definitions": "Energies are electronic ones, in eV, with no zero-point term. A binding energy, a top and a reaction energy count from the surface and the molecule apart, and are negative where they lie lower. A reaction's top is its highest saddle, or what stands in for one, and its products may lie higher still. Its barrier is that top above the whole molecule's bound state, as it's given. No barrier was searched between that state and the gas or a path's start, so the desorption barrier is taken as the binding's size. A reaction's values are those of the site where its path was followed, and its product may lie lower at another. A table of the fastest reaction's rates takes each method's own fastest at each temperature. A star marks what is bound to the surface, and ·H a molecule or ligand that has taken up a hydrogen.", "rates": {"about": "Rates are by transition-state theory, from each named method's energies on r²SCAN+rVV10's structures, with a value for each temperature. The spread is the range of the methods' logarithms. rev-vdW-DF2 and optB88-vdW are close kin, so their agreement shows little. Gases are ideal, with their translation, rigid rotation, symmetry number and spin. Calculated vibrations are r²SCAN+rVV10's harmonic ones, of the whole molecule and of the surface's light atoms that it engages. A small imaginary one counts as real, and any under 50 cm⁻¹ is raised to that. Estimated vibrations come from a rule of ours, which turns a gas's rigid motions into soft vibrations and is fitted to calculated ones, so their prefactors are only typical ones. On 919 calculated states, most of them outside that fit, it misses the free energy's thermal part by 12% on average (about 13-fold in a rate at 280 °C), and by far more with bulky ligands, so it's shifted to match a like calculated state where there is one. Every site is taken to cover 0.2 nm², to match the calculated one, to ignore its neighbours and to trap each molecule that strikes it while it's empty. Desorption follows from that by detailed balance. “At once” marks a constant over kT/h, about 10¹³ s⁻¹, where this theory fails and no spread is given. A reaction's rate is how fast an unreacted site is converted for good, if that were its only reaction. A product can fall back until its by-product leaves, or until a further step uses it up, which is assumed to take a second. Only the time that a site spends unreacted is counted, so a rate can exceed that step's. An H atom that splits off an arriving molecule on a metal is assumed not to return. The rate includes the wait for a molecule, so it can't exceed the collisions, and methods that all reach that limit may still differ on the barrier. Tunnelling, other conformers and a weakly bound molecule's free gliding are left out, so the spread isn't the whole error. These are single steps on an ideal face, and not rates of growth.", "celsius": [150, 250, 350], "pressures_Pa": {"precursor": 10}}, "surfaces": {"H-covered Ru": {"is": "Ru(0001), with a full layer of H in fcc hollows", "work_function_eV": {"r²SCAN+rVV10": 5.07}}, "SiO₂": {"is": "amorphous SiO₂ with 4.1 OH per nm²", "note": "This is one patch of 1.5 nm² of one glass, whose sites differ from each other and from other patches'. It has strained small rings, and hollows about 5 Å deep.", "slab's_band_edges_from_the_vacuum_eV": {"r²SCAN+rVV10": {"highest_filled": -8.15, "lowest_empty": -1.93}, "HSE06-D3(BJ)": {"highest_filled": -9.09, "lowest_empty": -1.75}}}}, "precursor_on_the_clean_surfaces": {"H-covered Ru": {"cell": "1.01 nm², 80 atoms before the gas, 3×3 k-points and 510 eV", "doubts": ["A ligand's leaving with one of the face's H wasn't among the sorts that were searched, and its top might be lower.", "Some of these results are doubtful; see the notes after them."], "whole_molecule": {"held_by": "no bond or hydrogen bond, going by distances", "shortest_distances_Å": {"its H to the face's Ru": 2.9}, "bader_charge_of_the_bound_molecule_e": 0.1, "binding_energy_eV": {"r²SCAN+rVV10": -1.04, "rev-vdW-DF2": -0.85, "optB88-vdW": -1.11, "spread": "0.26 eV (25%)"}, "vibrations": "calculated", "desorption": {"log10_prefactor_per_second_at_250_C": 19.2, "log10_rate_constant_per_second": {"r²SCAN+rVV10": [7.8, 10.0, 11.4], "rev-vdW-DF2": [10.1, 11.8, 13.0], "optB88-vdW": [6.9, 9.3, 10.9], "spread": [3.2, 2.5, 2.1]}}}, "fastest_reaction_by_r²SCAN+rVV10_at_250_C": {"equation": "HfCp(NMe₂)₃ → C₁₁H₂₂HfN₃* + H*, by C–H scission", "doubts": ["Some of these results are doubtful; see the notes after them."], "sort": "scission of one of its C–H bonds", "lengths_at_its_top_Å": {"C–H, parting": 1.97}, "bader_charge_of_the_gas's_atoms_at_its_end_e": 0.38, "barrier_eV": {"r²SCAN+rVV10": 1.25, "rev-vdW-DF2": 1.2, "optB88-vdW": 1.31, "spread": "0.11 eV (9%)"}, "reaction_energy_eV": {"r²SCAN+rVV10": -0.19, "rev-vdW-DF2": 0.01, "optB88-vdW": -0.17, "spread": "0.20 eV (105%)"}, "vibrations": "calculated", "log10_prefactor_per_second_at_250_C": 13.3, "notes_on_the_results": {"doubts": ["By r²SCAN+rVV10 at 250 °C its H could return within a second, so its rate holds only if that H is carried off.", "Its reaction energy is that of a lower form of the product, to which no way was calculated."]}}, "log10_rate_of_the_fastest_reaction_per_site_per_second": {"r²SCAN+rVV10": [-4.0, -3.6, -3.4], "rev-vdW-DF2": [-5.7, -5.1, -4.5], "optB88-vdW": [-3.9, -3.6, -3.3], "spread": [1.8, 1.5, 1.2]}, "other_reactions": [{"equation": "HfCp(NMe₂)₃ → Hf(NMe₂)₃* + C₅H₅*", "doubts": ["Some of these results are doubtful; see the notes after them."], "r²SCAN+rVV10": {"reaction_energy_eV": -0.13}, "notes_on_the_results": {"doubts": ["At 250 °C its product mostly falls back.", "On its path the molecule comes near its periodic image, so the values include that contact.", "Its reaction energy is that of a lower form of the product, to which no way was calculated."]}}, {"equation": "HfCp(NMe₂)₃ → Hf(C₅H₅)(NMe₂)₂* + NMe₂*", "doubts": ["Its top is the highest structure on the lowest way through all that DFT's search calculated, and may be no true saddle.", "Some of these results are doubtful; see the notes after them."], "r²SCAN+rVV10": {"reaction_energy_eV": -0.23}, "notes_on_the_results": {"doubts": ["At 250 °C its product mostly falls back.", "On its path the molecule comes near its periodic image, so the values include that contact."]}}], "notes_on_the_results": {"doubts": ["The search for poses also met a reacted state (HfCp(NMe₂)₃ → HfC₁₁H₂₃N₃(H)*, with what it took from the face in brackets) at about -1.4 eV in r²SCAN+rVV10, below the bound molecule and every product on the surface that is given. No path to it is given, so the molecule may be held more firmly than these values and rates suggest."]}}, "SiO₂": {"cell": "1.45 nm², 101 atoms before the gas, 1×1 k-points and 540 eV", "doubts": ["Some of these results are doubtful; see the notes after them."], "whole_molecule": {"held_by": "1 hydrogen bond between its N and the face's H", "shortest_distances_Å": {"its N to the face's H": 1.6}, "its_most_stretched_bond": "Hf–N, by 5%", "bader_charge_of_the_bound_molecule_e": 0.15, "binding_energy_eV": {"r²SCAN+rVV10": -1.3, "rev-vdW-DF2": -1.15, "optB88-vdW": -1.51, "HSE06-D3(BJ)": -1.37, "ωB97M-V": -1.32, "spread": "0.36 eV (28%)"}, "vibrations": "calculated", "desorption": {"log10_prefactor_per_second_at_250_C": 20.6, "log10_rate_constant_per_second": {"r²SCAN+rVV10": [6.2, 9.0, 10.9], "rev-vdW-DF2": [8.0, 10.4, 12.0], "optB88-vdW": [3.7, 6.9, 9.1], "HSE06-D3(BJ)": [5.4, 8.3, 10.3], "ωB97M-V": [6.0, 8.8, 10.7], "spread": [4.3, 3.5, 2.9]}}}, "fastest_reaction_by_r²SCAN+rVV10_at_250_C": {"equation": "O–H* + HfCp(NMe₂)₃ → O–Hf(C₅H₅)(NMe₂)₂* + HNMe₂", "sort": "exchange of its NMe₂ with the face's O–H", "lengths_at_its_top_Å": {"O–H, parting": 1.85, "H–N, forming": 1.02, "Hf–O, forming": 2.92}, "barrier_eV": "Its top lies below the bound state that is given.", "reaction_energy_with_the_by_product_in_the_gas_eV": {"r²SCAN+rVV10": -1.74, "rev-vdW-DF2": -1.66, "optB88-vdW": -1.95, "HSE06-D3(BJ)": -1.9, "ωB97M-V": -1.85, "spread": "0.29 eV (17%)"}, "desorption_barrier_of_the_by_product_eV": {"r²SCAN+rVV10": 0.58, "rev-vdW-DF2": 0.46, "optB88-vdW": 0.57, "HSE06-D3(BJ)": 0.44, "ωB97M-V": 0.62, "spread": "0.18 eV (31%)"}, "vibrations": "calculated"}, "log10_rate_of_the_fastest_reaction_per_site_per_second": {"r²SCAN+rVV10": [4.1, 4.1, 4.0], "rev-vdW-DF2": [4.1, 4.1, 4.0], "optB88-vdW": [4.1, 4.1, 4.0], "HSE06-D3(BJ)": [4.1, 4.1, 4.0], "ωB97M-V": [4.1, 4.1, 4.0], "spread": [0.0, 0.0, 0.0]}, "other_reactions": [{"equation": "O–H* + HfCp(NMe₂)₃ → O–Hf(NMe₂)₃* + CpH", "doubts": ["Some of these results are doubtful; see the notes after them."], "r²SCAN+rVV10": {"reaction_energy_with_the_by_product_in_the_gas_eV": -0.67}, "notes_on_the_results": {"doubts": ["Another proposed path, which might be lower, came to nothing in DFT."]}}], "notes_on_the_results": {"doubts": ["One of its paths starts from a minimum at about -1.8 eV in r²SCAN+rVV10, which lies below the bound molecule but wasn't counted as whole. A molecule that settles there is held more firmly, and may face higher barriers, than is given."]}}}, "comparison": {"about": "These are calculated steps on ideal slabs, and no forecast of whether or where a film grows, even where the methods agree. A rule that we built on such steps called 22 of 50 published cases of selective deposition rightly (44%), where always saying “no selectivity” gets 25. What follows comes from the same states as the rates above. The precursor's uptake is how often an empty site gains it for at least a second. Where the bound molecule stays that long, every collision is assumed to count, less any that a calculated saddle before that state turns back. Otherwise it's the collisions times the chance of its likeliest reaction that leaves its central atom there. It has a range where a product can fall back or carry that atom off, or where the whole molecule, if it ignored its neighbours, would fill most sites but leaves within a second, as the further step that uses that state up takes a second or no time. Where r²SCAN+rVV10 has a by-product leave within that second, its calculated exit is the further step, and gives no range.", "log10_of_the_precursor's_uptake_on_H-covered Ru_over_that_on_SiO₂": {"r²SCAN+rVV10": [-8.1, -7.7, -7.4], "rev-vdW-DF2": [-9.9, -9.1, -8.5], "optB88-vdW": [-8.1, -7.7, -7.3], "spread": [1.8, 1.4, 1.2]}, "at_250_C": "By r²SCAN+rVV10, on H-covered Ru the precursor is taken up by reacting (HfCp(NMe₂)₃ → C₁₁H₂₂HfN₃* + H*, by C–H scission), at about 10^-4 s⁻¹. On H-covered Ru that holds only if the H that it loses doesn't return, which is unlikely unless it reacts further, as the step is uphill in free energy even with that H gone as H₂. On H-covered Ru every H is taken to stay, but some may leave as H₂ at this temperature, and the uptake at the freed atoms, which is left out, could be far faster and so overturn any lead of the other face's. On H-covered Ru a reaction whose path wasn't found could be faster. On SiO₂ the precursor is taken up by reacting (O–H* + HfCp(NMe₂)₃ → O–Hf(C₅H₅)(NMe₂)₂* + HNMe₂), at about 10^4 s⁻¹. Its calculated uptake is at least tenfold faster on SiO₂ by all 3 methods."}, "run_times": {"about": "Measured hours of all the calculations that this pair draws on, most of which other records share. A card is a GPU.", "programs": ["dft", "dft", "PET-MAD-S 1.6.0", "dft-python", "simple-dftd3 1.7"], "r²SCAN+rVV10": {"core_hours": 934.3, "card_hours": 0.39}, "rev-vdW-DF2": {"core_hours": 45.72}, "optB88-vdW": {"core_hours": 52.05}, "HSE06-D3(BJ)": {"core_hours": 2.48, "card_hours": 0.08}, "ωB97M-V": {"core_hours": 16.42, "card_hours": 0.17}, "searches, and other runs": {"core_hours": 190.82, "card_hours": 0.09}}}